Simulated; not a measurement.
{"formula": "Pd2PtGa", "space_group": "P4/mbm", "property": "plasma frequency and Fermi velocity", "method": {"name": "r²SCAN", "program": "The DFT code and BoltzTraP2 26.3.1", "known_error": "In our tests on 28 metals, its plasma frequencies missed the measured ones by 13% in the median and were mostly too high, most of all in the magnets Fe and FeSn, at 1.7 and 2.6 times the measured."}, "notes": ["BoltzTraP2 interpolated the bands from 1080 irreducible k-points. The sums over the Fermi surface are at 300 K, without spin–orbit coupling. The plasma frequency is Drude's, unscreened. All electrons are taken to have one mean free path λ, which isn't calculated. Correlations that make electrons heavier are left out."], "structure": {"cell": {"a": 5.403, "c": 4.052}, "sites": [["Pd", "4g", 0.1972, 0.6972, 0], ["Pt", "2b", 0, 0, 0.5], ["Ga", "2c", 0, 0.5, 0.5]], "relaxed_in": "r²SCAN", "starting_structure": "a calculated one, made by putting other elements into a structure from the Materials Project or the Crystallography Open Database and relaxing it with the learned potential PET-OMat"}, "values": {"plasma_frequency_eV": 4.38, "rms_fermi_velocity_1e5_m_per_s": 4.13, "resistivity_times_mean_free_path_1e-16_ohm_m2": 11.7, "lowest_plasma_frequency_eV": 4.36, "highest_plasma_frequency_eV": 4.4, "resistivity_times_mean_free_path_along_best_axis_1e-16_ohm_m2": 11.6, "resistivity_times_mean_free_path_along_worst_axis_1e-16_ohm_m2": 11.8}, "ground_state": {"method": "r²SCAN", "program": "dft", "energy_above_hull_meV_per_atom": 14, "magnetic_order": "none"}, "notes_on_the_results": {"notes": ["The plasma frequency is 4.36 eV in the ab plane and 4.40 along c, with a root mean square of 4.38. On their own k-mesh, these sums have 0.64 states per eV and atom at the Fermi level.", "The resistivity times λ is 11.6 × 10⁻¹⁶ Ω m² in the ab plane and 11.8 along c, with a harmonic mean of 11.7.", "The remaining notes are on the crystal's structure and ground state.", "Another structure of this formula, one from Alexandria in space group Fmmm, lies 5 meV per atom below the crystal."]}, "run_times": {"this_property": ["r²SCAN single point with band energies, 2 runs (8 atoms, 350 k-points): 14 s (bands at 74 k-points) and 16 s (bands at 180 k-points) on 4 vCPUs (AMD EPYC).", "r²SCAN single point with band energies, 5 runs (8 atoms, 350 k-points): from 10 s (bands at 320 k-points) to 18 s (bands at 1,080 k-points) on 16 vCPUs (AMD EPYC), summing to 64 s.", "BoltzTraP2, band interpolation and Boltzmann transport, 4 runs (8 atoms, 6 bands): from 5 s (74 irreducible k-points) to 13 s (1,080 irreducible k-points) on 4 vCPUs (AMD EPYC), summing to 31 s.", "Together these used 21 vCPU-minutes."]}}